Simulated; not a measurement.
{"formula": "Sr2ZnBiSb", "space_group": "Cmc2_1", "property": "second-order optical susceptibility", "method": {"name": "r²SCAN perturbation theory to third order, for the electrons at low frequency with the ions held, on the structure from r²SCAN+rVV10", "program": "The DFT code, with our own scripts for the figures over directions", "known_error": "The error of these figures isn't known, since our tests against measurement counted no such run."}, "notes": ["The response has local fields but no excitons, and keeps r²SCAN's own gap, which is about 0.5 eV on its k-mesh, though a mesh can miss the band edges.", "A direction in square brackets is a lattice vector's.", "If spin–orbit coupling, which this response leaves out, makes the real gap narrower than r²SCAN's is without it, the electrons' response is probably larger, and if it closes or inverts the gap these values don't hold.", "The remaining notes are on the crystal's structure and ground state.", "The ground state's two gaps alone don't show whether spin–orbit coupling has inverted the bands.", "Without spin–orbit coupling, the gap in r²SCAN+rVV10 of a compound of Pb, Bi or Po can be far wider than the real one, as it is in PbTe and Bi₂Te₃.", "With spin–orbit coupling a gap in r²SCAN+rVV10 is usually too narrow, unless the bands are inverted, so it needn't be nearer the real one than the gap without."], "caution": "Some of these results are doubtful; see the notes after them.", "values": {"powder_d_pm_per_V": null, "largest_d_with_pump_and_harmonic_polarised_alike_pm_per_V": null}, "structure": {"cell": {"a": 4.716, "b": 17.783, "c": 7.715}, "sites": [["Sr", "4a", 0, 0.0222, 0], ["Sr", "4a", 0, 0.2033, 0.3019], ["Zn", "4a", 0, 0.4126, 0.151], ["Bi", "4a", 0, 0.1661, 0.7372], ["Sb", "4a", 0, 0.4344, 0.7861]], "relaxed_in": "r²SCAN+rVV10", "starting_structure": "a calculated one from the Open Quantum Materials Database"}, "ground_state": {"method": "r²SCAN+rVV10", "program": "dft", "energy_above_hull_meV_per_atom": 21, "magnetic_order": "none"}, "notes_on_the_results": {"notes": ["This run failed a check, so its figures are only in these notes, as calculated, and aren't given as values. In r²SCAN+rVV10 the least direct gap is only 0.50 eV, under our limit of 0.7 eV, below which a response of third order depends strongly on the gap, and may not be converged.", "d = χ⁽²⁾/2 in pm/V, with x, y and z along a, b and c: d₃₃ = −202, d₃₁ = −110, d₃₂ = +28.2, and symmetry gives the rest.", "Kurtz and Perry's root mean square over orientations, as for a powder, is 120 pm/V. With the pump and its harmonic polarised alike, d reaches 204 pm/V, along [102].", "The electrons' refractive index at low frequency is 3.502 for light polarised along a, 3.406 along b and 3.390 along c. Miller's ratio, the powder's d over the cube of the mean susceptibility of 10.8, is 0.096 pm/V. The run bounds its own numerical error at 0.23 pm/V in an entry of d."]}, "run_times": {"this_property": ["r²SCAN DFPT Raman tensors and χ⁽²⁾ with their ground state (10 atoms, 75 k-points, 486-point k-mesh for the density and further k-points of its own for the field's response): 59 min on 16 vCPUs (Intel Xeon)."]}}